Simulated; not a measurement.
{"formula": "CdIn4P4Se", "space_group": "R3m", "property": "band gap", "method": {"name": "HSE06, without phonons or spin–orbit coupling, but for the values that name the coupling", "program": "dft", "known_error": "In our tests on 150 semiconductors to which it gave 1 to 4 eV, HSE06 missed the measured gap by 0.3 eV on average, and was up to about 1 eV too narrow in ionic ones."}, "structure": {"cell": {"a": 4.178, "c": 51.619}, "sites": [["Cd", "3a", 0, 0, 0], ["In", "3a", 0, 0, 0.1957], ["In", "3a", 0, 0, 0.3977], ["In", "3a", 0, 0, 0.5945], ["In", "3a", 0, 0, 0.7967], ["P", "3a", 0, 0, 0.0484], ["P", "3a", 0, 0, 0.2455], ["P", "3a", 0, 0, 0.4475], ["P", "3a", 0, 0, 0.8464], ["Se", "3a", 0, 0, 0.645]], "relaxed_in": "r²SCAN+rVV10", "starting_structure": "a calculated one, made by putting other elements into a structure from the Materials Project or the Crystallography Open Database and relaxing it with the learned potential PET-OMat"}, "values": {"band_gap_eV": 1.25, "gap_type": "direct", "valence_top_at": "Γ", "conduction_bottom_at": "Γ", "least_direct_gap_eV": 1.25, "band_gap_with_spin_orbit_eV": 1.21}, "ground_state": {"method": "r²SCAN+rVV10", "program": "dft", "energy_above_hull_meV_per_atom": 11, "band_gap_eV": 0.89, "magnetic_order": "none"}, "notes_on_the_results": {"notes": ["The gap with spin–orbit coupling is HSE06's, less the 0.04 eV that the coupling takes from the gap in r²SCAN on this structure."]}, "run_times": {"this_property": ["HSE06 single point with band energies (10 atoms, 100 k-points, bands at 1 k-point): 26 min on 16 vCPUs (AMD EPYC).", "r²SCAN single point, 2 runs (10 atoms): 6 s (49 k-points) and 12 s (196 k-points) on 4 vCPUs (AMD EPYC).", "r²SCAN single point with band energies, 2 runs (10 atoms, 121 k-points): 11 s (bands at 3 k-points) and 32 s (bands at 72 k-points) on 4 vCPUs (AMD EPYC).", "r²SCAN+SOC single point with band energies (10 atoms, 100 k-points, with a search for the band edges): 2.4 min on 16 vCPUs (AMD EPYC).", "Together these used 7.5 vCPU-hours.", "Of these, the runs added for a study of the band edges with spin–orbit coupling used 43 vCPU-minutes."]}}